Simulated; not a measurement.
{"formula": "TlBr3", "space_group": "C2/m", "property": "Bader charges", "method": {"name": "r²SCAN+rVV10, with Bader's analysis of the density", "program": "our DFT code", "known_error": "In our tests on over 100 crystals, our DFT code's and VASP's mean charges of an element differed by 0.01 e in the median, and by about 0.3 e at most, in perchlorates, where our DFT code's match a calculation with all the electrons."}, "notes": ["A Bader charge is not an oxidation state: in a salt it's usually smaller, and in an alloy it also counts how the atoms share the space.", "Our own script averages the atoms' charges, and gives any maximum of the density on a bond between two like atoms of a non-metal or metalloid to those atoms.", "The values leave out spin–orbit coupling.", "The remaining notes are on the crystal's structure and ground state.", "The gap of a halide in r²SCAN+rVV10 is typically 25 to 35% too narrow, by our tests."], "caution": "The crystal's structure or ground state is in some doubt; see the notes after the results.", "structure": {"cell": {"a": 6.866, "b": 11.893, "c": 6.697, "beta": 109.42}, "sites": [["Tl", "4g", 0, 0.1665, 0], ["Br", "4i", 0.2384, 0, 0.2556], ["Br", "8j", 0.2475, 0.1707, 0.7484]], "relaxed_in": "r²SCAN+rVV10", "starting_structure": "a calculated one from the Alexandria database"}, "values": {"mean_charges_e": {"Tl": 1.15, "Br": -0.38}, "mean_basin_volumes_Å3": {"Tl": 19.3, "Br": 36.3}}, "ground_state": {"method": "r²SCAN+rVV10", "program": "our DFT code", "energy_above_hull_meV_per_atom": 0, "magnetic_order": "none"}, "notes_on_the_results": {"notes": ["The remaining notes are on the crystal's structure and ground state.", "Learned potentials relaxed some other structures of this formula and put them higher, and DFT didn't calculate them, so one may still be lower."]}, "run_times": {"this_property": ["Our DFT code, r²SCAN+rVV10 single point with Bader charges (8 atoms, 180 k-points): 37 s on 4 vCPUs (Intel Xeon)."]}}